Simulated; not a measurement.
{"formula": "RbAg2BiCl6", "space_group": "R3", "property": "orbital make-up of the electronic states", "method": {"name": "r²SCAN+rVV10, with Löwdin's projections of the states", "program": "our DFT code", "known_error": "In our tests on 61 crystals, our DFT code and VASP agreed within 0.05 eV on a centre and 1 point on a share nine times in ten, but another choice of orbitals often changes a share by 10 to 60% of itself, and typically moves a centre by 0.1 eV, or by 0.3 for an early metal's d and 0.7 for a metal's p."}, "notes": ["Our DFT code projects the states on free atoms' orbitals, made orthogonal by Löwdin's method, and our own script averages over energy, so counts and shares are approximate.", "A shell's centre is the mean energy of the middle 80% of its filled states, over all its element's atoms, and its marks are the means around their 10% and 90% points. Its count includes its share of the bonds, so a formally empty shell has one too.", "Energies are from the valence-band top, and states are counted down to −12 eV, or −17 for Rb 4p, Bi 6s, Bi 6p and Cl 3p. A shell may have gaps between its marks, so its centre is a mean and needn't be a level. Weight in a distant band can pull a mark far out, and the centre too.", "The shares of the highest filled and the lowest empty state are means over any states that are degenerate with them. Those within 0.3 eV can differ, since a flatter band nearby can outweigh that state.", "The rest of the states lies in shells that aren't named, such as most elements' outer s, or in no orbital, as between the atoms. At the lowest empty state it is so large that the named shells are a poor description. Most metals' empty p shells aren't projected on, so their neighbours' counts and shares take in part of that weight.", "These states are calculated without spin–orbit coupling, which would split Bi 6p and Rb 4p.", "The remaining notes are on the crystal's structure and ground state.", "r²SCAN+rVV10 puts Cu's and Ag's filled d levels too high, so such a compound's gap is typically 1 to 2 eV too narrow, and can close.", "With spin–orbit coupling a gap in r²SCAN+rVV10 is usually too narrow, so it needn't be nearer the real one than the gap without."], "values": {"filled_shells": {"Rb 4p": {"electrons_per_atom": 6.0, "centre_eV": -9.93, "lower_mark_eV": -10.0, "upper_mark_eV": -9.9}, "Ag 4d": {"electrons_per_atom": 9.9, "centre_eV": -1.96, "lower_mark_eV": -3.6, "upper_mark_eV": -0.7}, "Bi 6s": {"electrons_per_atom": 2.0, "centre_eV": -9.99, "lower_mark_eV": -13.7, "upper_mark_eV": -3.0}, "Bi 6p": {"electrons_per_atom": 1.8, "centre_eV": null, "lower_mark_eV": null, "upper_mark_eV": -2.9}, "Cl 3p": {"electrons_per_atom": 5.6, "centre_eV": -2.93, "lower_mark_eV": -4.5, "upper_mark_eV": -1.2}}, "shares_within_0.3_eV_of_the_valence_band_top_percent": {"Ag 4d": 51, "Cl 3p": 47, "the rest": 1}, "shares_within_0.3_eV_of_the_conduction_band_bottom_percent": {"Bi 6p": 50, "Cl 3p": 19, "the rest": 30}, "shares_of_the_highest_filled_state_percent": {"Ag 4d": 50, "Cl 3p": 49, "the rest": 1}, "shares_of_the_lowest_empty_state_percent": {"Bi 6p": 26, "Cl 3p": 11, "Bi 6s": 2, "the rest": 60}}, "structure": {"cell": {"a": 7.123, "c": 19.002}, "sites": [["Rb", "3a", 0, 0, 0], ["Ag", "3a", 0, 0, 0.2035], ["Ag", "3a", 0, 0, 0.7295], ["Bi", "3a", 0, 0, 0.5316], ["Cl", "9b", 0.0113, 0.3338, 0.7951], ["Cl", "9b", 0.1047, 0.7582, 0.2899]], "relaxed_in": "r²SCAN+rVV10", "starting_structure": "a calculated one from the Alexandria database"}, "ground_state": {"method": "r²SCAN+rVV10", "program": "our DFT code", "energy_above_hull_meV_per_atom": 37, "magnetic_order": "none"}, "notes_on_the_results": {"notes": ["Part of Bi 6p lies far down, among the s bands, which pull its lower mark down to −15.2 eV, and can pull its centre too, which comes out at −5.60 eV, so neither is given as a value.", "The highest energy at which Rb 4p holds most of the states is −9.82 eV, and the next band begins 4.90 eV above that."]}, "run_times": {"this_property": ["Our DFT code, r²SCAN+rVV10 single point with density of states (10 atoms, 5×5×5 k-mesh, 10×10×10 k-mesh for the density of states): 96 s on 16 vCPUs (Intel Xeon)."]}}